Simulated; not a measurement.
{"formula": "La4Ag2InAl", "space_group": "R-3m", "property": "relaxed structure and formation energy", "method": {"name": "r²SCAN", "program": "dft", "known_error": "On alloys and other crystals with few anions or none in our tests, it missed measured formation enthalpies by 0.05 eV per atom and volumes by 1.5% on average. Its competing phases and elements may have used any of our builds. Put on one zero, their energies agreed within 0.13 meV per atom in nine of ten, but about one magnetic run in fifty ended in another state."}, "notes": ["A learned potential took the relaxation's first steps, and DFT finished it. No distortion of lower symmetry was looked for, except any that an order of spins or orbitals brings, so the crystal may be unstable against one.", "The hull is built from a list of measured and predicted phases of these elements, in the same method. Most of those were relaxed by a learned potential and then loosely by DFT, which in a few left the potential's cell as it was.", "In our tests the cohesive energies of 22 transition metals missed by 0.4 eV per atom on average, and a compound carries its elements' errors in proportion.", "The states at the Fermi level are averaged over about 0.1 eV.", "A label such as La1 counts that element's sites, in the structure's order.", "Our list of phases has no other structure of this formula, so none was compared."], "caution": "Some of these results are doubtful; see the notes after them.", "structure": {"cell": {"a": 5.476, "c": 26.84}, "sites": [["La", "6c", 0, 0, 0.1282], ["La", "6c", 0, 0, 0.3781], ["Ag", "6c", 0, 0, 0.2525], ["In", "3a", 0, 0, 0], ["Al", "3b", 0, 0, 0.5]], "relaxed_in": "r²SCAN", "before_relaxation": {"source": "a calculated one from the Alexandria database", "space_group": "R-3m", "cell": {"a": 5.469, "c": 26.841}, "sites": [["La", "6c", 0, 0, 0.1288], ["La", "6c", 0, 0, 0.3787], ["Ag", "6c", 0, 0, 0.2539], ["In", "3a", 0, 0, 0], ["Al", "3b", 0, 0, 0.5]]}}, "values": {"formation_energy_eV_per_atom": -0.382, "energy_above_hull_meV_per_atom": 38, "cohesive_energy_eV_per_atom": 3.81, "band_gap_eV": 0.0, "states_at_fermi_level_per_eV_per_atom": 0.84, "unenhanced_sommerfeld_coefficient_mJ_per_K2_per_mol_of_atoms": 1.98, "density_g_per_cm3": 6.53, "volume_Å3_per_atom": 29.04, "magnetic_order": "ferromagnetic", "kind_of_order_is_decided_in_this_method": false, "net_moment_μB_per_formula_unit": 0.67, "dimensions_of_bonding": 3, "is_polar": false, "nearest_neighbours_Å": {"La–Al": 3.27, "La–Ag": 3.31, "La–In": 3.38}, "neighbours": {"La1": "3 Al at 3.33 Å, 4 Ag (1 at 3.34 and 3 at 3.41 Å), 1 In at 3.44 Å and 6 La (3 at 3.78 and 3 at 3.87 Å)", "La2": "1 Al at 3.27 Å, 4 Ag (3 at 3.31 and 1 at 3.37 Å), 3 In at 3.38 Å and 6 La (3 at 3.87 and 3 at 3.97 Å)", "Ag": "8 La at 3.31 to 3.41 Å", "In": "8 La (6 at 3.38 and 2 at 3.44 Å)", "Al": "8 La (2 at 3.27 and 6 at 3.33 Å) [cube]"}, "shortest_distances_of_other_pairs_Å": {"Ag–In": 3.83, "Ag–Al": 3.91}, "lowest_mixture_of_other_formulas": [{"formula": "La5In3", "space_group": "I4/mcm", "share_of_atoms": 0.333, "formation_energy_eV_per_atom": -0.547, "structure_is_by_analogy": true}, {"formula": "LaAg", "space_group": "Pnma", "share_of_atoms": 0.333, "formation_energy_eV_per_atom": -0.268, "structure_is_by_analogy": true}, {"formula": "LaAgAl", "space_group": "Imm2", "share_of_atoms": 0.25, "formation_energy_eV_per_atom": -0.439, "structure_is_by_analogy": true}, {"formula": "LaAl", "space_group": "Cmcm", "share_of_atoms": 0.083, "formation_energy_eV_per_atom": -0.466, "structure_is_from": "the Materials Project"}], "energy_above_that_mixture_meV_per_atom": 38}, "notes_on_the_results": {"notes": ["The formation energy is relative to double hcp La, fcc Ag, tetragonal In and fcc Al.", "The magnetic order is undecided, since the lowest states are too close to rank with confidence. DFT often gives a metal weak moments that the real one lacks, so this one's may not be real."]}, "run_times": {"relaxation_and_ground_state": ["The learned potential PET-MAD, first guess at the structure, which DFT may not use (8 atoms): 12 s on 4 vCPUs (AMD EPYC).", "r²SCAN single point, 8 runs (8 atoms): from 9 s (196 k-points, light settings) to 44 s (196 k-points, spin-polarised, light settings) on 4 vCPUs (AMD EPYC), summing to 3.4 min.", "r²SCAN single point, 3 runs (spin-polarised): from 12 s to 27 s (both of those: 16 atoms, 98 k-points, light settings) on 16 vCPUs (AMD EPYC), summing to 54 s.", "r²SCAN relaxation (8 atoms, 196 k-points, spin-polarised, 4 steps): 14 s on 16 vCPUs (AMD EPYC).", "r²SCAN single point with band energies (8 atoms, 500 k-points, bands at 98 k-points, spin-polarised): 20 s on 16 vCPUs (AMD EPYC).", "Together these used 38 vCPU-minutes."]}}